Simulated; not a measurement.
{"formula": "CuAlO2", "space_group": "P6_3/mmc", "property": "point defect", "of": {"defect": "Cl on O's site"}, "method": {"name": "r²SCAN supercell at one k-point, searched from several starting structures in PBEsol, corrected for its size, and set against HSE06's band edges", "program": "VASP 6.6.1, with our DFT code for the band edges and the permittivity, and pydefect 0.10.1 for the correction", "known_error": "Twenty donors' levels were 0.15 eV from measured ones on average, but the seven deeper than 0.1 eV were 0.4 off and the worst 1.4; formation energies were 0.5 eV off for Schottky and Frenkel pairs, nearly all in halides, and a like calculation of neutral oxygen vacancies was 0.8 eV off."}, "notes": ["Charges from +1 to −1 were calculated, in a supercell of 96 atoms whose images lie 9.9 Å apart. There, at one mean-value k-point, away from Γ, VASP relaxed eleven defect structures with PBEsol, and then, with r²SCAN, the best at each charge that the defect held. A relaxation stops, often at its first step in the second functional, once it is predicted to gain under 4 meV more in the first or 8 meV in the second, and that gain is counted. One that runs out of steps may have up to 50 meV left. The size correction (after Kumagai and Oba) uses a static permittivity of 6.7 to 10.2 by axis.", "Cl₂ and O₂ are taken as no richer than at 1000 K and 1 bar, and all else is at 0 K.", "The remaining notes are on the crystal's structure and ground state.", "r²SCAN puts Cu's and Ag's filled d levels too high, so such a compound's gap is typically 0.8 to 1.5 eV too narrow, and can close."], "caution": "Some of these results are doubtful; see the notes after them.", "values": {"host_band_gap_eV": 3.49, "stable_charges": [1, 0], "further_charges_may_be_stable": true, "transition_levels": [{"charges": "+1/0", "above_valence_band_eV": null, "below_conduction_band_eV": null}], "formation_energy_with_fermi_level_at_valence_band_top_eV": {"+1": 2.76, "0": null}, "formation_energy_with_fermi_level_in_mid_gap_eV": 4.51, "growth_for_these_energies": {"favours_the_defect": "most", "chemical_potentials_from_elements_at_0_K_eV": {"Cl": -1.2, "O": -1.76}, "in_equilibrium_with": ["Cl₂ gas at 1000 K and 1 bar", "elemental Cu", "solid Al₂O₃ from the Materials Project"]}}, "structure": {"cell": {"a": 2.845, "c": 11.295}, "sites": [["Cu", "2c", "1/3", "2/3", 0.25], ["Al", "2a", 0, 0, 0], ["O", "4f", "1/3", "2/3", 0.0853]], "relaxed_in": "r²SCAN", "starting_structure": "a measured one from the Crystallography Open Database"}, "ground_state": {"method": "r²SCAN", "program": "our DFT code", "energy_above_hull_meV_per_atom": 0, "magnetic_order": "none"}, "notes_on_the_results": {"notes": ["Aligned by the mean electrostatic potential, HSE06's valence-band top lies 0.86 eV below r²SCAN's, and its conduction-band bottom 0.35 eV above r²SCAN's, whose gap is 2.28 eV with the supercell's settings. Unless it is said below, a deep level stays put while those edges move, so its depth changes by that edge's shift.", "The level (+1/0) isn't settled: at a charge of 0, the search for a trapped electron found only one that has at most a quarter of its orbital on any one atom, and whose depth this method can't give. Such a carrier can still be a small polaron that one atom shares with its neighbours. By r²SCAN or r²SCAN+rVV10, with the self-interaction taken out, most that we examined had over two thirds of their orbital on seven atoms. It isn't known whether the defect can turn negative.", "At a charge of +1, it has 1 Cu at 2.04 Å and 3 Al at 2.32 to 2.39 Å, where O had 1 Cu at 1.86 Å and 3 Al at 1.90 Å, and lies 0.5 Å off the site, and one Cu atom has moved 0.9 Å away from the defect's site.", "At a charge of −1 the extra electrons spread widely from each of the search's usual starting structures that settled in PBEsol, whose conduction band lies too low. So four distorted starting structures were relaxed again at a k-point where that band lies 0.59 eV higher. None gave a settled structure with those electrons localised in the gap. A DX centre isn't ruled out.", "These further numbers aren't settled. A state at a charge of 0 isn't counted, since a carrier might trap itself more deeply. If it is counted, then by r²SCAN's own states, at +1 and 0, (+1/0) lies 0.02 eV below the conduction-band bottom. A carrier in a wide orbital is counted from its band edge there, and moves with it from r²SCAN to HSE06. The energy of an electron in a wide orbital depends on the cell. At its one k-point, the perfect crystal's lowest empty level lies 0.28 eV above the conduction-band bottom. At a charge of 0 the search for a trapped electron found one that is bound by 0.50 eV, but only 22% of it lies on its leading atom. The distortion that traps the electron costs 0.49 eV, so that its light would peak at 2.51 eV.", "These numbers aren't settled, and are only for information. With the Fermi level at the valence-band top, the formation energy came out at 6.13 eV or less at a charge of 0. A bound isn't a run's energy, but that of the next charge with a weakly bound carrier added.", "Only the nearest neighbours are listed, so longer bonds may be left out. HSE06 often makes so wide a gap too narrow, by a few tenths of an eV or, in the widest, by over 2 eV, so levels may lie further from one edge or both than is given, and one just inside the true gap may be missed. The edges' error also passes into the formation energies of charged states, and of those with a shallow or localised carrier."]}, "run_times": {"this_property": ["Our DFT code, r²SCAN single point (8 atoms, 128 k-points): 3 s on 4 vCPUs (AMD EPYC 9R45).", "Our DFT code, HSE06 single point with band energies (8 atoms, 128 k-points, bands at 4 k-points): 19 s on 16 vCPUs (Intel Xeon).", "Our DFT code, r²SCAN single point with band energies (8 atoms, 300 k-points, bands at 4 k-points): 5 s on 4 vCPUs (Intel Xeon 6975P-C).", "Our DFT code, r²SCAN DFPT Γ-point phonons, permittivity and Born charges with their ground state (8 atoms, 300 k-points, further k-points of its own for the field's response): 28 s on 4 vCPUs (AMD EPYC 9R45).", "pydefect, finite-size charge corrections, 12 runs: 2 to 4 s each on 4 vCPUs, summing to 29 s.", "Its runs, timed or not, include those on the perfect crystal, and any on an element, but not those behind its hull of competing phases."]}}